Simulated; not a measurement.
{"formula": "ScPt9In2", "space_group": "P4/mmm", "property": "orbital make-up of the electronic states", "method": {"name": "r²SCAN, with Löwdin's projections of the states", "program": "our DFT code", "known_error": "In our tests on 61 crystals, our DFT code and VASP agreed within 0.05 eV on a centre and 1 point on a share nine times in ten, but another choice of orbitals often changes a share by 10 to 60% of itself, and typically moves a centre by 0.1 eV, or by 0.3 for an early metal's d and 0.7 for a metal's p."}, "notes": ["Our DFT code projects the states on free atoms' orbitals, made orthogonal by Löwdin's method, and our own script averages over energy, so counts and shares are approximate.", "A shell's centre is the mean energy of the middle 80% of its filled states, over all its element's atoms, and its marks are the means around their 10% and 90% points. Its count includes its share of the bonds, so a formally empty shell has one too.", "Energies are from the Fermi level, and states are counted down to −12 eV, or −17 for Sc 3d, In 5s and In 5p. A shell may have gaps between its marks, so its centre is a mean and needn't be a level. Weight in a distant band can pull a mark far out, and the centre too.", "Densities of states are of both spins, and are converged to about 5%, except beside narrow peaks and in dips. Those at the Fermi level are averaged over about 0.1 eV, so beside a steep edge they take in its tail.", "The rest of the states lies in shells that aren't named, such as most elements' outer s, or in no orbital, as between the atoms. Most metals' empty p shells aren't projected on, so their neighbours' counts and shares take in part of that weight.", "The d shell of Sc is wide enough to take in part of the neighbours' states, so its weight in the filled states and at the Fermi level can be too high.", "These states are calculated without spin–orbit coupling, which would split In 5p and Pt 5d."], "structure": {"cell": {"a": 4.002, "c": 12.007}, "sites": [["Sc", "1a", 0, 0, 0], ["Pt", "1c", 0.5, 0.5, 0], ["Pt", "2e", 0, 0.5, 0.5], ["Pt", "2h", 0.5, 0.5, 0.3319], ["Pt", "4i", 0, 0.5, 0.1634], ["In", "2g", 0, 0, 0.3335]], "relaxed_in": "r²SCAN", "starting_structure": "a calculated one from the Alexandria database"}, "values": {"filled_shells": {"Sc 3d": {"electrons_per_atom": 1.8, "centre_eV": -3.02, "lower_mark_eV": -5.7, "upper_mark_eV": -0.6}, "Pt 5d": {"electrons_per_atom": 9.0, "centre_eV": -3.21, "lower_mark_eV": -5.5, "upper_mark_eV": -1.0}, "In 5s": {"electrons_per_atom": 1.2, "centre_eV": -6.2, "lower_mark_eV": -9.1, "upper_mark_eV": -0.6}, "In 5p": {"electrons_per_atom": 2.1, "centre_eV": -4.72, "lower_mark_eV": -7.6, "upper_mark_eV": -1.5}}, "states_at_the_fermi_level_per_eV_per_atom": 0.72, "mean_states_per_eV_per_atom_in_ranges_from_the_fermi_level": {"−1.5 to 0 eV": 0.89, "−0.3 to 0 eV": 0.79, "0 to 0.3 eV": 0.54, "0 to 1.5 eV": 0.23}, "shares_at_the_fermi_level_percent": {"Pt 5d": 86, "In 5s": 2, "Sc 3d": 2, "In 5p": 2, "the rest": 7}, "states_at_the_fermi_level_per_eV_per_atom_of_its_element": {"Sc 3d": 0.2, "Pt 5d": 0.82, "In 5s": 0.1, "In 5p": 0.085}}, "ground_state": {"method": "r²SCAN", "program": "our DFT code", "energy_above_hull_meV_per_atom": 1, "magnetic_order": "none"}, "notes_on_the_results": {"notes": ["Within 1.5 eV of the Fermi level the density of states, per eV and atom and averaged over about 0.1 eV, is highest (1.33) at −1.45 eV. Within 1.5 eV of the Fermi level it is lowest (0.074) at +1.00 eV."]}, "run_times": {"this_property": ["Our DFT code, r²SCAN single point with density of states (12 atoms, 243 k-points, 1,536-point k-mesh for the density of states): 27 s on 16 vCPUs (AMD EPYC)."]}}